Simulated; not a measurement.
{"formula": "La2Y3Au4", "space_group": "P2_1/c", "property": "plasma frequency and Fermi velocity", "method": {"name": "r²SCAN", "program": "The DFT code and BoltzTraP2 26.3.1", "known_error": "In our tests on 28 metals, its plasma frequencies missed the measured ones by 13% in the median and were mostly too high, most of all in the magnets Fe and FeSn, at 1.7 and 2.6 times the measured."}, "notes": ["BoltzTraP2 interpolated the bands from 2534 irreducible k-points. The sums over the Fermi surface are at 300 K, without spin–orbit coupling. The plasma frequency is Drude's, unscreened. All electrons are taken to have one mean free path λ, which isn't calculated. Correlations that make electrons heavier are left out."], "values": {"plasma_frequency_eV": 1.85, "rms_fermi_velocity_1e5_m_per_s": 1.8, "resistivity_times_mean_free_path_1e-16_ohm_m2": 28.3, "lowest_plasma_frequency_eV": 1.61, "highest_plasma_frequency_eV": 2.16, "resistivity_times_mean_free_path_along_best_axis_1e-16_ohm_m2": 21.6, "resistivity_times_mean_free_path_along_worst_axis_1e-16_ohm_m2": 35.5}, "structure": {"cell": {"a": 7.826, "b": 7.633, "c": 8.568, "beta": 110.52}, "sites": [["La", "4e", 0.3071, 0.1708, 0.4053], ["Y", "2a", 0, 0, 0], ["Y", "4e", 0.2554, 0.6502, 0.2479], ["Au", "4e", -0.0166, 0.133, 0.6252], ["Au", "4e", 0.4013, 0.5483, 0.6179]], "relaxed_in": "r²SCAN", "starting_structure": "a calculated one from the Alexandria database"}, "ground_state": {"method": "r²SCAN", "program": "dft", "energy_above_hull_meV_per_atom": 24, "magnetic_order": "none"}, "notes_on_the_results": {"notes": ["The plasma frequency is 2.16 eV at 13° from [101], 1.75 at 8° from [10−1] and 1.61 along b, with a root mean square of 1.85. On their own k-mesh, these sums have 1.09 states per eV and atom at the Fermi level.", "The resistivity times λ is 21.6 × 10⁻¹⁶ Ω m² at 13° from [101], 31.7 at 8° from [10−1] and 35.5 along b, with a harmonic mean of 28.3."]}, "run_times": {"this_property": ["r²SCAN single point with band energies, 11 runs (18 atoms, 96 k-points): from 21 s (bands at 52 k-points) to 1.9 min (bands at 320 k-points) on 16 vCPUs, summing to 12 min.", "BoltzTraP2, band interpolation and Boltzmann transport, 5 runs (18 atoms, 10 bands): from 8 s (52 irreducible k-points) to 71 s (2,534 irreducible k-points) on 4 vCPUs (AMD EPYC), summing to 1.8 min.", "Together these used 3.4 vCPU-hours."]}}